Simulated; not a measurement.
{"formula": "ScNiC2", "space_group": "P4/nmm", "property": "electric field gradients and quadrupole couplings", "method": {"name": "r²SCAN", "program": "our DFT code", "known_error": "In our tests on 74 crystals, 83 quadrupole couplings of various elements lay typically 10% from the measured ones, and within 25% four times in five, though small ones can be far off."}, "notes": ["The gradients are for atoms at rest. Vzz is the tensor's principal value of largest size. A coupling is the size of eQVzz/h, for the isotope's tabulated quadrupole moment Q (Stone, IAEA, INDC(NDS)-0833, 2021). A site's number counts its element's sites in the structure's order.", "The gradient at Ni is less sure than the known error says. In our repeats of gradients over 0.3 × 10²¹ V/m² that passed our other checks, our DFT code's and VASP's sizes differed by over a quarter at 17 of 48 sites of Ni and 12 of 44 of Ir, against 4% of all others.", "The remaining notes are on the crystal's structure and ground state.", "A real form can lie above another if it is made at high pressure or temperature. DFT can also misrank two forms, as r²SCAN puts rutile above anatase, and hcp Co above bcc."], "caution": "Some of these results are doubtful; see the notes after them.", "values": {"sites": {"Sc": {"Vzz_1e21_V_per_m2": -0.63, "asymmetry": 0.0, "Vzz_axis": "along c (towards a neighbouring C)", "isotope": "45Sc", "quadrupole_coupling_size_MHz": 3.34, "highest_NQR_line_MHz": 0.715}, "Ni": {"Vzz_1e21_V_per_m2": 0.92, "asymmetry": 0.0, "isotope": "61Ni", "quadrupole_coupling_size_MHz": 3.61, "highest_NQR_line_MHz": 1.8}, "C1": {"Vzz_1e21_V_per_m2": -2.49, "asymmetry": 0.0}, "C2": {"Vzz_1e21_V_per_m2": -3.45, "asymmetry": 0.0}}}, "structure": {"origin_choice": 2, "cell": {"a": 3.347, "c": 7.257}, "sites": [["Sc", "2c", 0.25, 0.25, 0.343], ["Ni", "2a", 0.75, 0.25, 0], ["C", "2c", 0.25, 0.25, 0.6467], ["C", "2c", 0.25, 0.25, 0.8355]], "relaxed_in": "r²SCAN", "starting_structure": "a calculated one from the Materials Project"}, "ground_state": {"method": "r²SCAN", "program": "our DFT code", "energy_above_hull_meV_per_atom": 19, "magnetic_order": "none"}, "notes_on_the_results": {"notes": ["At Ni, C1 and C2, a coarser mesh of k-points may change the gradient by up to a quarter, or by 0.04 × 10²¹ V/m² where it is small.", "The remaining notes are on the crystal's structure and ground state.", "The crystal lies 19 meV per atom above another structure of this formula, one built by analogy with a form of LuNiC₂, in space group Amm2."]}, "run_times": {"this_property": ["Our DFT code, r²SCAN single point with electric field gradients (8 atoms, 4,624 k-points): 13 s on 16 vCPUs (Intel Xeon).", "Our DFT code, r²SCAN single point with electric field gradients (8 atoms, 2,352 k-points): 12 s on 4 vCPUs (AMD EPYC).", "Together these used 4.3 vCPU-minutes."]}}